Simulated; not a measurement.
{"property": "hyperfine couplings of a paramagnetic defect, as ESR and ENDOR would see them", "host": "rock-salt MgO", "formula": "MgO", "defect": "B on a site of Mg next to a vacancy of Mg", "symbol": "B_Mg–v_Mg", "charge": 0, "spin_S": "1/2", "method": "Every coupling is calculated by DFT, and not measured, in the plane-wave PAW program VASP 6.6.1 (a patched build), with the tensors as in Szász, Hornos, Marsman and Gali (Phys. Rev. B 88, 075202). Each is under its method's name: the screened hybrid HSE06; DD-PBE0, an unscreened hybrid with a share of 1/ε∞ = 0.333 of exact exchange (with ε∞ from r²SCAN in our DFT code); the meta-GGA r²SCAN; or the GGA PBEsol. With less exact exchange a trapped carrier tends to spread further. The cell has 160 sites, on r²SCAN's lattice from our DFT code, with the Γ point alone, a cutoff of 405 eV and the PAW files B, Mg_pv and O. The starting structure and the spin came from an earlier search over sites, shapes and spins, in r²SCAN and HSE06 in our DFT code. HSE06 relaxed it at that spin, aiming at forces under 0.05 eV/Å. Each method was then made self-consistent at that one structure and spin, from HSE06's orbitals. The contact term includes VASP's perturbative term for the core's polarisation at B and O, which VASP finds with a GGA's potential in every method. It leaves out the frozen core's polarisation at Mg. The calculation is scalar-relativistic, with no spin–orbit coupling, and so has no g shift and no orbital term. It has no vibrations either. Nuclear spins, moments and abundances are from EasySpin's table, after Stone (IAEA INDC(NDS)-0658 and 0650).", "lab_check": "For nuclei other than transition-metal guests' own, the method passed its check against 73 measured couplings of 45 centres: HSE06's median error in a coupling's size was 7%, with 65 within 30%. DD-PBE0's was 7%, r²SCAN's 10% and PBEsol's 19%. HSE06's median error in 16 measured quadrupole couplings' sizes was 8%, and 58 of 71 centres had the point group of their source's model. Signs weren't checked, and many of the measured values were read from abstracts or from others' tables. Another 8 measured centres have no finished calculation.", "known_error": "In tests in HSE06 on a few centres, the largest coupling of the atom with the most spin changed by up to 7% in a cell twice as large (5 centres, in SiC, AlN, Si₃N₄ and HfO₂), by up to 3% with a higher cutoff and finer grids (9 centres), and by under 1% when relaxed further (10). In the first two of those tests, weaker couplings changed by up to 11% and 6%. All of those were at the Γ point. For five more centres in smaller cells of InGaZnO₄, In₂O₃ and ZnO, three of them at a mean-value point, the higher cutoff and finer grids changed none by over 4%. In narrower gaps the spin reaches further, and the errors are larger: for Se⁺ in Si, in PBEsol, 512 sites on a mesh changed the nearest Si's coupling by about 20%, and a weaker one by over a factor of two. Each PAW file was tested on a few small radicals or free ions, against all-electron X2C in PySCF in the same functional, with the coupling's operator by our own code. Each isotope below has VASP's error in a for the worst test with s-like spin, and for the worst with pure p or d spin, whose a comes from polarisation alone, where there was such a test. Those errors are percentages of the all-electron HSE06 value, and a positive one lies on the side away from zero. With p or d spin, much of r²SCAN's and PBEsol's difference from HSE06 in a is this error in the core's treatment, so b and the atoms' spins compare the functionals more fairly. The field gradients weren't tested in that way. Quadrupole couplings of B, Zn, Ga, Ge and In may be somewhat off. Searching 61 defects again, with three times the random moves, found a lower state at 7 of their 183 stable charges (4%).", "definitions": "Couplings are for H = S·A·I, with the state's whole spin S, and include the sign of the isotope's magnetic moment. The isotropic part a is the contact term. The axial part b is half of the dipolar principal value of largest size, so an axial tensor has a + 2b along its axis and a − b across it. At g = 2, 28.0 MHz splits a line by 1 mT. Vzz is the electric field gradient's principal value of largest size, and η is |Vxx − Vyy|/|Vzz|. In the methods other than HSE06, b and Vzz are from the principal values whose axes lie nearest to HSE06's. An atom's spin is the net spin, in electrons, of all the space that is nearer to it than to any other atom, so a vacancy's is shared among its neighbours. The parts by angular momentum are those within its PAW sphere, which misses much of a diffuse orbital and can take in some of a neighbour's. Places are in Å from the defect's middle. They and the axes are in the Cartesian frame of the primitive cell below. A small v is a vacancy.", "notes": ["DD-PBE0 gathers the spin more tightly, and has a force of 0.2 eV/Å at this structure. In a host that screens so weakly HSE06 can still spread a hole too far."], "structure_in_HSE06": {"in_words": "One B lies between the sites, with 3 O at 1.39 to 1.45 Å and 2 Mg at 2.40 Å. A 6-fold site of Mg is empty, 2.15 Å from the B.", "atoms_as_element_x_y_z_spin": ["B 0.74 0.74 0.24 0.00", "O -0.44 1.32 -0.21 0.01", "O 1.32 -0.43 -0.21 0.01", "O 1.23 1.23 1.51 0.00", "O -0.74 -0.74 -2.35 0.78", "O -2.96 -0.73 -0.25 0.04", "O -0.73 -2.96 -0.25 0.04", "O -0.73 -0.73 2.01 0.00", "Mg -0.83 1.32 1.95 0.00", "Mg 1.32 -0.84 1.95 0.00", "O 1.36 1.36 -2.48 0.00", "Mg -2.79 -0.76 1.80 0.00", "Mg -0.76 -2.79 1.81 0.00", "Mg -2.79 -2.79 -0.25 0.00"]}, "spin_on_all_atoms_by_element": {"HSE06": {"B": 0.0, "Mg": -0.02, "O": 1.02}, "DD-PBE0": {"B": 0.0, "Mg": -0.01, "O": 1.01}, "r²SCAN": {"B": 0.0, "Mg": -0.02, "O": 1.02}, "PBEsol": {"B": 0.0, "Mg": -0.01, "O": 1.01}}, "isotopes": {"¹¹B": {"I": "3/2", "γ/2π_MHz/T": 13.663, "Q_barn": 0.04059, "natural_abundance_percent": 80.1, "tests_on_radicals": {"with s-like spin": {"all_electron_a_in_HSE06_MHz": 375, "VASP's_error_percent": {"HSE06": 1, "r²SCAN": 2, "PBEsol": 4}}, "with pure p spin": {"all_electron_a_in_HSE06_MHz": -22.0, "VASP's_error_percent": {"HSE06": 99, "r²SCAN": -81, "PBEsol": 5}}, "VASP's_error_in_b_in_HSE06_percent": 2}}, "¹⁷O": {"I": "5/2", "γ/2π_MHz/T": -5.774, "Q_barn": -0.0256, "natural_abundance_percent": 0.038, "tests_on_radicals": {"with s-like spin": {"all_electron_a_in_HSE06_MHz": -275, "VASP's_error_percent": {"HSE06": 3, "r²SCAN": 15, "PBEsol": 6}}, "with pure p spin": {"all_electron_a_in_HSE06_MHz": -58.8, "VASP's_error_percent": {"HSE06": 5, "r²SCAN": 69, "PBEsol": 19}}, "VASP's_error_in_b_in_HSE06_percent": 2}}, "²⁵Mg": {"I": "5/2", "γ/2π_MHz/T": -2.608, "Q_barn": 0.199, "natural_abundance_percent": 10.0, "tests_on_radicals": {"with s-like spin": {"all_electron_a_in_HSE06_MHz": -177, "VASP's_error_percent": {"HSE06": 0, "r²SCAN": -6, "PBEsol": 0}}, "VASP's_error_in_b_in_HSE06_percent": 1}}}, "about_the_shells": "No symmetry was imposed on the runs. The approximate point group has those of the crystal's operations that keep the nearby atoms within 0.07 Å (0.2 Å in a flexible network, if its bonds match), and the main spins and their couplings within 15%, in HSE06 or on a mesh if one was run. Spins and tensors are averaged over it, since the supercell and its k-point often have less symmetry than the defect. Where they split like nuclei by more than that, the group found is too low. A shell is the nuclei of one element that lie about as far from the defect's middle and whose principal values match within about 5% of the largest, by symmetry or by chance. Its values are their mean, and its place, neighbours and axis are those of one of them. Only the defect's own atoms, those with the most spin and the most strongly coupled are given, and none that lies nearly as close to the defect's image in the next cell. The values are for one frozen structure, whose spin can be gathered on fewer atoms than ESR finds. A real centre that hops or tunnels between like distortions shows their average, and one on another of the host's sites may differ.", "approximate_point_group": "Cs", "shells": [{"nucleus": "¹¹B", "count": 1, "role": "the defect's own", "place_Å": "0.74 0.74 0.24", "from_the_nearest_atom_with_the_most_spin_Å": 3.34, "neighbours": "3 O at 1.39 to 1.45 Å and 2 Mg at 2.40 Å", "spin_on_each_atom": {"HSE06": -0.001, "DD-PBE0": -0.001, "r²SCAN": -0.001, "PBEsol": 0.0}, "isotropic_a_MHz": {"HSE06": -0.83, "DD-PBE0": -0.78, "r²SCAN": -0.97, "PBEsol": -0.71}, "core's_part_of_a_in_HSE06_MHz": 0.07, "axial_b_MHz": {"HSE06": 0.56, "DD-PBE0": 0.61, "r²SCAN": 0.43, "PBEsol": 0.33}, "principal_values_in_HSE06_MHz": [-1.57, -1.23, 0.3], "axis_of_b_in_HSE06": "0.47 0.47 0.75", "quadrupole_coupling_eQVzz/h_MHz": {"HSE06": 3.46, "DD-PBE0": 3.54, "r²SCAN": 3.43, "PBEsol": 3.12}, "η_in_HSE06": 0.32}, {"nucleus": "¹⁷O", "count": 1, "role": "the one with the most spin in HSE06", "place_Å": "-0.74 -0.74 -2.35", "neighbours": "5 Mg at 2.13 to 2.23 Å", "spin_on_each_atom": {"HSE06": 0.779, "DD-PBE0": 0.848, "r²SCAN": 0.574, "PBEsol": 0.435}, "spin_in_its_sphere_in_HSE06": {"s": 0.011, "p": 0.62}, "isotropic_a_MHz": {"HSE06": -44.6, "DD-PBE0": -51.3, "r²SCAN": -69.8, "PBEsol": -19.4}, "core's_part_of_a_in_HSE06_MHz": 96.8, "axial_b_MHz": {"HSE06": -115, "DD-PBE0": -125, "r²SCAN": -85.9, "PBEsol": -63.1}, "principal_values_in_HSE06_MHz": [-275, 70.8, 70.8], "axis_of_b_in_HSE06": "-0.03 -0.03 1.00", "quadrupole_coupling_eQVzz/h_MHz": {"HSE06": -14.6, "DD-PBE0": -15.9, "r²SCAN": -10.4, "PBEsol": -7.33}, "η_in_HSE06": 0.03}, {"nucleus": "¹⁷O", "count": 2, "place_Å": "-2.96 -0.73 -0.25", "from_the_nearest_atom_with_the_most_spin_Å": 3.06, "neighbours": "5 Mg at 2.02 to 2.07 Å", "spin_on_each_atom": {"HSE06": 0.039, "DD-PBE0": 0.025, "r²SCAN": 0.068, "PBEsol": 0.068}, "spin_in_its_sphere_in_HSE06": {"s": 0.001, "p": 0.035}, "isotropic_a_MHz": {"HSE06": -4.28, "DD-PBE0": -4.04, "r²SCAN": -8.12, "PBEsol": -2.91}, "core's_part_of_a_in_HSE06_MHz": 5.56, "axial_b_MHz": {"HSE06": -6.78, "DD-PBE0": -4.57, "r²SCAN": -10.9, "PBEsol": -10.3}, "principal_values_in_HSE06_MHz": [-17.8, 2.52, 2.49], "axis_of_b_in_HSE06": "0.85 0.04 -0.53", "quadrupole_coupling_eQVzz/h_MHz": {"HSE06": 0.98, "DD-PBE0": 1.02, "r²SCAN": 0.94, "PBEsol": 1.02}, "η_in_HSE06": 0.43}, {"nucleus": "¹⁷O", "count": 2, "place_Å": "-0.75 1.33 -4.45", "from_the_nearest_atom_with_the_most_spin_Å": 2.95, "neighbours": "6 Mg at 2.08 to 2.14 Å", "spin_on_each_atom": {"HSE06": 0.03, "DD-PBE0": 0.024, "r²SCAN": 0.04, "PBEsol": 0.043}, "spin_in_its_sphere_in_HSE06": {"s": 0.001, "p": 0.028}, "isotropic_a_MHz": {"HSE06": -2.42, "DD-PBE0": -2.76, "r²SCAN": -4.98, "PBEsol": -2.04}, "core's_part_of_a_in_HSE06_MHz": 4.43, "axial_b_MHz": {"HSE06": -5.5, "DD-PBE0": -4.51, "r²SCAN": -6.9, "PBEsol": -6.96}, "principal_values_in_HSE06_MHz": [-13.4, 3.09, 3.06], "axis_of_b_in_HSE06": "0.01 -0.68 0.73", "quadrupole_coupling_eQVzz/h_MHz": {"HSE06": -0.82, "DD-PBE0": -0.75, "r²SCAN": -0.84, "PBEsol": -0.79}, "η_in_HSE06": 0.75}, {"nucleus": "¹⁷O", "count": 2, "place_Å": "-0.73 -2.81 -4.43", "from_the_nearest_atom_with_the_most_spin_Å": 2.93, "neighbours": "6 Mg at 2.08 to 2.14 Å", "spin_on_each_atom": {"HSE06": 0.027, "DD-PBE0": 0.022, "r²SCAN": 0.032, "PBEsol": 0.033}, "spin_in_its_sphere_in_HSE06": {"s": 0.001, "p": 0.025}, "isotropic_a_MHz": {"HSE06": -2.04, "DD-PBE0": -2.44, "r²SCAN": -3.34, "PBEsol": -0.97}, "core's_part_of_a_in_HSE06_MHz": 4.01, "axial_b_MHz": {"HSE06": -5.01, "DD-PBE0": -4.24, "r²SCAN": -5.5, "PBEsol": -5.32}, "principal_values_in_HSE06_MHz": [-12.1, 2.99, 2.96], "axis_of_b_in_HSE06": "-0.01 0.69 0.72", "quadrupole_coupling_eQVzz/h_MHz": {"HSE06": -0.68, "DD-PBE0": -0.62, "r²SCAN": -0.64, "PBEsol": -0.58}, "η_in_HSE06": 0.67}, {"nucleus": "²⁵Mg", "count": 1, "place_Å": "-0.74 -0.74 -4.58", "from_the_nearest_atom_with_the_most_spin_Å": 2.23, "neighbours": "6 O at 2.00 to 2.23 Å", "spin_on_each_atom": {"HSE06": 0.007, "DD-PBE0": 0.01, "r²SCAN": 0.004, "PBEsol": 0.005}, "spin_in_its_sphere_in_HSE06": {"s": -0.002, "p": 0.001, "d": 0.003}, "isotropic_a_MHz": {"HSE06": 5.97, "DD-PBE0": 5.43, "r²SCAN": 4.48, "PBEsol": 2.78}, "axial_b_MHz": {"HSE06": -0.8, "DD-PBE0": -0.93, "r²SCAN": -0.55, "PBEsol": -0.43}, "principal_values_in_HSE06_MHz": [6.78, 6.77, 4.37], "axis_of_b_in_HSE06": "0.00 0.00 1.00", "quadrupole_coupling_eQVzz/h_MHz": {"HSE06": 6.02, "DD-PBE0": 6.93, "r²SCAN": 3.81, "PBEsol": 2.25}, "η_in_HSE06": 0.07}, {"nucleus": "²⁵Mg", "count": 2, "place_Å": "-2.88 -0.75 -2.29", "from_the_nearest_atom_with_the_most_spin_Å": 2.14, "neighbours": "6 O at 2.03 to 2.14 Å", "spin_on_each_atom": {"HSE06": -0.006, "DD-PBE0": -0.005, "r²SCAN": -0.005, "PBEsol": -0.003}, "spin_in_its_sphere_in_HSE06": {"s": -0.001, "p": -0.001, "d": -0.001}, "isotropic_a_MHz": {"HSE06": 2.26, "DD-PBE0": 2.12, "r²SCAN": 2.13, "PBEsol": 1.86}, "axial_b_MHz": {"HSE06": -0.23, "DD-PBE0": -0.26, "r²SCAN": -0.13, "PBEsol": -0.1}, "principal_values_in_HSE06_MHz": [2.52, 2.48, 1.79], "axis_of_b_in_HSE06": "1.00 0.00 -0.07", "quadrupole_coupling_eQVzz/h_MHz": {"HSE06": 3.68, "DD-PBE0": 4.18, "r²SCAN": 2.25, "PBEsol": 1.31}, "η_in_HSE06": 0.74}, {"nucleus": "²⁵Mg", "count": 2, "place_Å": "-0.66 1.39 -2.33", "from_the_nearest_atom_with_the_most_spin_Å": 2.14, "neighbours": "6 O at 2.03 to 2.14 Å", "spin_on_each_atom": {"HSE06": -0.004, "DD-PBE0": -0.004, "r²SCAN": -0.004, "PBEsol": -0.003}, "spin_in_its_sphere_in_HSE06": {"s": -0.001, "p": -0.001, "d": -0.001}, "isotropic_a_MHz": {"HSE06": 1.86, "DD-PBE0": 1.85, "r²SCAN": 1.73, "PBEsol": 1.61}, "axial_b_MHz": {"HSE06": -0.23, "DD-PBE0": -0.25, "r²SCAN": -0.14, "PBEsol": -0.12}, "principal_values_in_HSE06_MHz": [2.12, 2.07, 1.4], "axis_of_b_in_HSE06": "0.03 1.00 0.00", "quadrupole_coupling_eQVzz/h_MHz": {"HSE06": -5.08, "DD-PBE0": -5.3, "r²SCAN": -4.34, "PBEsol": -3.49}, "η_in_HSE06": 0.47}], "agreement_between_methods": {"about": "Each is against HSE06. The overlap is 1 − Σ|s − s′|/Σ(|s| + |s′|) over all atoms, and is 1 where their spins are the same. The counts and the mean are over the shells above that have a principal value of 5 MHz or more in HSE06, and the mean is of the changes' sizes, in the principal value whose axis lies nearest to that of HSE06's largest.", "DD-PBE0": {"overlap_of_the_atoms'_spins": 0.93, "shells_with_the_same_sign_of_a": "5 of 5", "same_strongest_shell": true, "mean_change_in_the_largest_principal_value_percent": 13}, "r²SCAN": {"overlap_of_the_atoms'_spins": 0.8, "shells_with_the_same_sign_of_a": "5 of 5", "same_strongest_shell": true, "mean_change_in_the_largest_principal_value_percent": 33}, "PBEsol": {"overlap_of_the_atoms'_spins": 0.67, "shells_with_the_same_sign_of_a": "5 of 5", "same_strongest_shell": true, "mean_change_in_the_largest_principal_value_percent": 31}}, "host_crystal": {"space_group": "Fm-3m", "primitive_cell_Å": ["2.1019 -2.1019 0.0000", "-2.1019 0.0000 -2.1019", "2.1019 2.1019 0.0000"], "supercell_matrix": [[1, 4, 5], [-1, -2, 3], [3, -2, -1]], "nearest_image_Å": 12.6}, "run_times": ["a rough start in PBEsol or PBEsol+U, an HSE06 relaxation, and the couplings in HSE06 and then in the three other methods, in VASP (159 atoms): 4,057 s on 16 vCPUs (AMD EPYC)."]}